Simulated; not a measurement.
{"formula": "CeRuAsH", "space_group": "P4/nmm", "property": "band gap", "method": {"name": "HSE06, without phonons or spin–orbit coupling", "program": "dft", "known_error": "In our tests HSE06 closed several narrow gaps, of up to 0.3 eV, and an optical one of 0.75 eV. A zero can also be false where the real crystal has a lower symmetry."}, "notes": ["The run keeps the crystal's symmetry, so it could miss a gap that needs orbitals or charges to order.", "The remaining notes are on the crystal's structure and ground state.", "r²SCAN leaves the 4f electron of trivalent Ce at the Fermi level, which can make an insulator a metal. A partly filled 4f shell has several states in r²SCAN, and a calculation can end in one that is up to 0.1 eV per atom above the lowest.", "r²SCAN can give a metal moments that are too large, or that the real one lacks, and can choose the wrong order."], "values": {"band_gap_eV": 0.0}, "structure": {"origin_choice": 2, "cell": {"a": 4.154, "c": 7.581}, "sites": [["Ce", "2c", 0.25, 0.25, 0.3278], ["Ru", "2a", 0.75, 0.25, 0], ["As", "2c", 0.25, 0.25, 0.8284], ["H", "2b", 0.75, 0.25, 0.5]], "relaxed_in": "r²SCAN", "starting_structure": "a calculated one from the Alexandria database"}, "ground_state": {"method": "r²SCAN", "program": "dft", "energy_above_hull_meV_per_atom": 22, "band_gap_eV": 0.0, "magnetic_order": "antiferromagnetic"}, "run_times": {"this_property": ["HSE06 single point with band energies, 2 runs (16 atoms, 64 k-points, bands at 9 k-points, spin-polarised): 26 to 28 min each on 16 vCPUs (Intel Xeon).", "PBEsol+U single point, 3 runs (16 atoms, 12 k-points, spin-polarised): 19 s to 3.7 min each on 4 vCPUs (Intel Xeon), summing to 4.8 min.", "PBEsol+U search for the lowest filling of the orbitals (16 atoms, 12 k-points, spin-polarised, light settings): 36 s on 4 vCPUs (Intel Xeon).", "Together these used 15 vCPU-hours."]}}